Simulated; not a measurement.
{"formula": "CuNi(CN)4", "space_group": "Cmcm", "property": "relaxed structure and formation energy", "method": {"name": "r²SCAN+rVV10", "program": "dft", "known_error": "On layered crystals in our tests, it missed measured formation enthalpies by 0.08 eV per atom and volumes by 1.9% on average. Its competing phases and elements may have used one too. Put on one zero, their energies agreed within 0.13 meV per atom in nine of ten, but about one magnetic run in fifty ended in another state."}, "notes": ["The hull is built from a list of measured and predicted phases of these elements, in the same method. Most of those were relaxed by a learned potential and then loosely by DFT, which in a few left the potential's cell as it was.", "In our tests the cohesive energies of 22 transition metals missed by 0.4 eV per atom on average, and a compound carries its elements' errors in proportion.", "A label such as C1 counts that element's sites, in the structure's order.", "Our list of phases has no other structure of this formula, so none was compared.", "Its gap is called direct or indirect in the zone of the magnetic cell, which is twice as large as the crystal's primitive cell and folds its bands.", "Without a U, the gap in r²SCAN+rVV10 of a compound with moments on an open d shell can be several times too narrow.", "r²SCAN+rVV10 can choose the wrong magnetic order, or give one to a crystal that really has none."], "values": {"formation_energy_eV_per_atom": 0.383, "energy_above_hull_meV_per_atom": 406, "cohesive_energy_eV_per_atom": 5.52, "band_gap_eV": 1.2, "gap_is_direct": false, "least_direct_gap_eV": 1.21, "density_g_per_cm3": 2.6, "volume_Å3_per_atom": 14.47, "magnetic_order": "antiferromagnetic", "kind_of_order_is_decided_in_this_method": true, "net_moment_μB_per_formula_unit": 0.0, "dimensions_of_bonding": 2, "is_polar": false, "nearest_neighbours_Å": {"C–N": 1.16, "Ni–C": 1.83, "Cu–N": 1.92}, "neighbours": {"Cu": "4 N (2 at 1.92, 1 at 1.94 and 1 at 1.95 Å) [CuN₄ square]", "Ni": "4 C at 1.83 Å [NiC₄ square]", "C1, C2 and C3": "1 N at 1.16 Å and 1 Ni at 1.83 Å (N–C–Ni 180°)", "N1, N2 and N3": "1 C at 1.16 Å and 1 Cu at 1.92 to 1.95 Å (C–N–Cu 180°)"}, "shortest_distances_of_other_pairs_Å": {"Ni–Ni": 3.72, "Cu–Cu": 3.73}, "lowest_mixture_of_other_formulas": [{"formula": "C", "share_of_atoms": 0.4}, {"formula": "N2", "space_group": "P4_2/mnm", "share_of_atoms": 0.367, "formation_energy_eV_per_atom": -0.047, "structure_is_from": "the Materials Project"}, {"formula": "Ni3CuN", "space_group": "Pm-3m", "share_of_atoms": 0.167, "formation_energy_eV_per_atom": -0.038, "structure_is_from": "the Materials Project"}, {"formula": "Cu", "share_of_atoms": 0.067}], "energy_above_that_mixture_meV_per_atom": 406}, "measured": ["Measured: band gap 2.7 eV (powder, diffuse reflectance edge)."], "structure": {"cell": {"a": 9.813, "b": 9.863, "c": 5.981}, "sites": [["Cu", "4c", 0, 0.1126, 0.25], ["Ni", "4c", 0, 0.612, 0.25], ["C", "4c", 0, 0.4266, 0.25], ["C", "4c", 0, 0.7977, 0.25], ["C", "8g", 0.1867, 0.6124, 0.25], ["N", "4c", 0, 0.3091, 0.25], ["N", "4c", 0, 0.9154, 0.25], ["N", "8g", 0.1954, 0.1127, 0.25]], "relaxed_in": "r²SCAN+rVV10", "before_relaxation": {"source": "a calculated one from the Materials Cloud three-dimensional crystals database, as copied in the data set Massive Atomic Diversity", "space_group": "Cmcm", "cell": {"a": 9.782, "b": 9.815, "c": 6.349}, "sites": [["Cu", "4c", 0, 0.1052, 0.25], ["Ni", "4c", 0, 0.6047, 0.25], ["C", "4c", 0, 0.4195, 0.25], ["C", "4c", 0, 0.7901, 0.25], ["C", "8g", 0.186, 0.605, 0.25], ["N", "4c", 0, 0.3005, 0.25], ["N", "4c", 0, 0.9091, 0.25], ["N", "8g", 0.1948, 0.1052, 0.25]]}}, "notes_on_the_results": {"notes": ["DFT reaches this structure both by itself and after a learned potential has taken the relaxation's first steps. No distortion of lower symmetry was looked for, except any that an order of spins or orbitals brings, so the crystal may be unstable against one.", "The strongest bonds, judged by their lengths, form layers, and the shortest contact between those is Cu–N at 3.00 Å.", "The formation energy is relative to fcc Cu, ferromagnetic fcc Ni, graphite and N₂ molecules."]}, "run_times": {"relaxation_and_ground_state": ["r²SCAN+rVV10 single point, 5 runs (20 atoms, 32 k-points): from 14 s (light settings) to 26 s (spin-polarised, light settings) on 4 vCPUs (AMD EPYC), summing to 97 s.", "r²SCAN+rVV10 single point, 7 runs (40 atoms, 16 k-points, spin-polarised, light settings): 11 to 17 s each on 16 vCPUs (AMD EPYC), summing to 1.7 min.", "r²SCAN+rVV10 relaxation, 7 runs (spin-polarised): from 9 s (20 atoms, 32 k-points, 2 steps) to 43 s (40 atoms, 64 k-points, 2 steps) on 16 vCPUs (AMD EPYC), summing to 2.5 min.", "r²SCAN+rVV10 single point with band energies, 2 runs (40 atoms, 64 k-points, spin-polarised): 48 s (bands at 30 k-points) and 68 s (bands at 58 k-points) on 16 vCPUs (AMD EPYC).", "Together these used 1.7 vCPU-hours."]}}